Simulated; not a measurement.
{"formula": "TiPt3", "space_group": "Pm-3m", "property": "pair of antisites", "of": {"defect": "Pt and Ti on each other's sites", "charge": 0}, "method": {"name": "r²SCAN supercell, relaxed in a fixed cell", "program": "dft", "known_error": "It wasn't checked against measurement; in seven tests a larger cell changed it by up to 0.34 eV, and may change it by more where the two atoms aren't neighbours or leave their sites."}, "notes": ["Two nearby atoms of unlike elements, from among Pt and Ti, were exchanged in a supercell of 48 atoms that repeats every 9.6 Å, and all atoms were relaxed in the fixed cell.", "The values leave out spin–orbit coupling."], "values": {"energy_to_exchange_two_nearby_atoms_eV": 1.75}, "structure": {"cell": {"a": 3.921}, "sites": [["Ti", "1a", 0, 0, 0], ["Pt", "3c", 0, 0.5, 0.5]], "relaxed_in": "r²SCAN", "starting_structure": "a measured one from the Crystallography Open Database"}, "ground_state": {"method": "r²SCAN", "program": "dft", "energy_above_hull_meV_per_atom": 0, "magnetic_order": "none"}, "notes_on_the_results": {"notes": ["The pair is Pt–Ti (2.77 Å), whose exchange takes 1.75 eV.", "The mean distance to the atoms that were nearest to each site goes from 2.77 to 2.77 Å with Ti on Pt's site and from 2.77 to 2.81 Å with Pt on Ti's site.", "The exchanged atoms' moments: Ti +0.4 μB, against +0.0 on its own site. Each is counted in a sphere whose size follows the atom's shortest bond, so part of a change can come from that. It has a moment of 1.07 μB.", "A learned potential (PET-OMat) gave DFT its first guess, and found no other low minimum by pushing the atoms around this pair, leaving aside any in which it goes back."]}, "run_times": {"this_property": ["The learned potential PET-OMat, relaxations of a supercell with an antisite pair (48 atoms, 1 defect position): 19 s on 16 vCPUs (AMD EPYC).", "r²SCAN relaxation in a fixed cell, 3 runs (48 atoms, 3×3×3 k-mesh): from 9.5 min (4 steps) to 14 min (spin-polarised, 4 steps) on 16 vCPUs, summing to 36 min.", "r²SCAN single point (48 atoms, 3×3×3 k-mesh, spin-polarised): 14 min on 16 vCPUs (Intel Xeon).", "r²SCAN single point, 2 runs (4 atoms): 8 s (324 k-points) and 42 s (2,592 k-points) on 4 vCPUs (Intel Xeon).", "r²SCAN single point (48 atoms, 6×6×6 k-mesh, spin-polarised): 47 min on 32 vCPUs (AMD EPYC).", "Together these used 39 vCPU-hours.", "Its runs, timed or not, include those on the perfect crystal."]}}